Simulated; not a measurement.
{"material": "amorphous Si₆₇Ca₃₃ oxide", "family": "silicate glasses and oxynitrides", "design": {"base": "Si", "second": "Ca", "second_percent": 33, "third": null, "third_percent": 0, "fourth": null, "fourth_percent": 0, "nitrogen": 0}, "nominal_atomic_percent": {"Ca": 12.36, "O": 62.55, "Si": 25.09}, "method": "One cell of this glass, which learned potentials quenched from the melt and DFT then relaxed. One cell's values scatter about the glass's. Springs kept the hot anions from pairing. So fast a quench leaves more disorder than a real glass has, and the composition may really crystallise or unmix. VASP then calculated the cells in r²SCAN+rVV10 at one k-point, without spin. A cell counts as relaxed if no force is over 0.15 eV/Å. A learned potential proposes how the ions follow a strain or a field, and directions in which it slides are pinned. That can leave one cell's modulus a fifth too high. The moduli are Voigt's averages, an upper bound. Neighbours are counted within 1.32 times the cation's usual distance to its three nearest anions, and their means are over the cations. The mean bond length averages each kind of bond's median. The formation energy is from the elements' crystals and molecules, whose runs had their own cutoff and k-meshes, with no correction. The electrons' responses are plain r²SCAN's. The spectrum is of independent electrons on a finer mesh, with the empty bands raised by HSE06's shift. Tauc's line is fitted where α is 30,000 to 200,000 per cm, and no gap is given where it ends well below the cells' lowest transitions. The index is at 633 nm, from ε∞ in a finite field, with that spectrum's dispersion.", "check_against_measurements": {"summary": "Against measurements on dense films and bulk glasses of oxides and oxynitrides, this method's mean error, and its root-mean-square error in a change, were: density 1% low and 5% (45 cases); Young's modulus 18% low and 21% (29 cases); index 1% high and 3% (34 cases); dielectric constant κ 3% low and 37% (76 cases); Tauc gap 13% low and 23% (31 cases, and 1 with no value). Over amorphous materials of all sorts, they were 1% high and 2% for 50 bond lengths, and 1% high and 13% for 53 coordination numbers. No formation energy or thermal conductivity was compared.", "properties": {"density": {"bar": "met", "least_change_taken_as_resolved": "12%"}, "Young's modulus": {"bar": "missed, with an error in a change of 21% (23% among films), against a bar of 11% and 64% for predicting no change", "least_change_taken_as_resolved": "26%"}, "refractive index": {"bar": "missed, with an error in a change of 4.1% among films, against a bar of 3.5% and 19% for predicting no change", "least_change_taken_as_resolved": "7%"}, "dielectric constant κ": {"bar": "missed, with an error in a change of 37% (45% among films), against a bar of 15% and 90% for predicting no change", "least_change_taken_as_resolved": "57%"}, "Tauc gap": {"bar": "missed, with an error in a change of 23%, against a bar of 9% and 39% for predicting no change", "least_change_taken_as_resolved": "26%"}, "mean bond length": {"bar": "missed, with an error in a change of 2.7% among films, against a bar of 2% and 22% for predicting no change", "least_change_taken_as_resolved": "4%"}, "mean coordination number": {"bar": "missed, with an error in a change of 13% (15% among films), against a bar of 10% and 69% for predicting no change", "least_change_taken_as_resolved": "17%"}}}, "atoms_in_the_cell": {"Ca": 12, "O": 62, "Si": 25}, "density_g_per_cm3": 2.655, "youngs_modulus_gpa": 68.431, "mean_coordination": 4.622, "mean_bond_length_angstrom": 1.937, "formation_energy_ev_per_atom": -3.129, "bulk_modulus_gpa": 52.923, "shear_modulus_gpa": 26.637, "failures": [], "structure_from_the_learned_potential": {"cubic_cell_side_angstrom": 11.098, "positions_angstrom": {"Ca": [[2.576, 1.107, 1.444], [9.169, 3.042, 5.775], [3.994, 10.059, 6.915], [1.479, 7.829, 5.543], [5.574, 10.112, 1.387], [2.574, 4.385, 4.175], [9.751, 6.081, 3.861], [1.823, 4.263, 9.992], [6.506, 4.927, 3.987], [7.827, 10.464, 9.743], [7.334, 0.023, 5.394], [4.899, 2.199, 9.926]], "O": [[0.313, 3.063, 6.061], [5.016, 1.349, 1.102], [4.878, 3.321, 5.513], [7.604, 6.87, 3.94], [0.29, 10.28, 1.133], [7.957, 7.175, 7.189], [1.052, 9.526, 3.512], [7.616, 9.831, 7.44], [9.425, 8.256, 2.113], [7.437, 9.533, 3.432], [3.427, 10.259, 2.278], [2.435, 6.154, 8.561], [7.88, 1.493, 6.842], [9.745, 7.572, 10.582], [9.868, 5.592, 8.224], [10.072, 5.838, 1.482], [10.12, 3.821, 10.289], [3.674, 8.178, 9.746], [5.913, 9.406, 10.371], [8.638, 3.326, 8.227], [5.12, 0.606, 5.709], [8.682, 4.102, 3.632], [7.907, 5.147, 9.952], [6.547, 2.902, 2.723], [4.417, 5.755, 3.851], [7.701, 6.855, 0.851], [4.173, 1.862, 3.544], [1.51, 10.928, 10.059], [10.339, 6.826, 5.867], [5.408, 8.069, 2.971], [2.545, 2.1, 10.363], [5.893, 6.766, 10.025], [8.838, 2.594, 1.404], [10.22, 10.0, 9.888], [3.137, 9.505, 4.969], [10.204, 8.184, 8.06], [10.538, 1.34, 10.928], [1.511, 5.597, 0.571], [7.978, 10.284, 1.013], [7.134, 1.439, 9.518], [5.561, 8.293, 7.943], [4.007, 4.376, 10.434], [8.362, 1.578, 4.027], [4.143, 6.369, 1.314], [1.349, 1.466, 7.99], [6.128, 4.834, 0.743], [2.408, 3.774, 7.633], [3.749, 0.501, 8.664], [2.805, 7.77, 3.111], [7.059, 4.558, 6.107], [4.125, 3.728, 1.91], [0.779, 5.277, 3.217], [6.32, 8.593, 5.524], [4.615, 5.206, 7.281], [0.255, 3.457, 1.34], [2.712, 1.981, 5.707], [1.083, 8.076, 9.812], [5.969, 3.063, 7.985], [9.772, 10.566, 3.144], [2.373, 5.795, 5.904], [2.313, 8.573, 7.494], [0.922, 1.033, 2.862]], "Si": [[8.218, 2.714, 2.932], [0.495, 5.1, 1.648], [2.377, 7.784, 8.869], [10.649, 8.434, 9.569], [5.689, 4.101, 6.747], [5.072, 2.421, 2.287], [7.409, 2.223, 8.159], [0.083, 10.96, 10.801], [6.95, 8.446, 7.06], [6.896, 5.909, 10.919], [4.263, 1.822, 5.2], [9.281, 7.14, 0.953], [0.244, 10.723, 2.742], [2.332, 0.974, 9.215], [4.472, 4.881, 0.747], [8.672, 9.723, 2.317], [2.983, 5.286, 7.271], [5.274, 8.189, 9.572], [6.704, 8.155, 3.99], [1.599, 2.556, 6.799], [2.722, 9.404, 3.436], [9.574, 6.909, 7.257], [4.164, 6.946, 2.838], [9.14, 4.506, 9.176], [10.158, 2.782, 0.49]]}}, "structure_relaxed_by_dft": {"cubic_cell_side_angstrom": 11.08, "positions_angstrom": {"Ca": [[2.52, 1.204, 1.559], [9.17, 2.947, 5.746], [3.973, 10.052, 6.915], [1.456, 7.874, 5.602], [5.527, 10.145, 1.365], [2.634, 4.411, 4.191], [9.807, 5.967, 3.943], [1.733, 4.217, 9.936], [6.543, 4.914, 4.035], [7.816, 10.441, 9.751], [7.257, 11.076, 5.385], [4.845, 2.174, 9.896]], "O": [[0.311, 3.199, 6.0], [4.984, 1.375, 1.084], [4.926, 3.346, 5.534], [7.669, 6.83, 3.927], [0.66, 10.582, 1.134], [7.945, 7.174, 7.215], [1.057, 9.474, 3.464], [7.565, 9.821, 7.445], [9.413, 8.262, 2.003], [7.539, 9.496, 3.479], [3.442, 10.302, 2.332], [2.423, 6.174, 8.566], [7.797, 1.492, 6.8], [9.71, 7.339, 10.557], [9.872, 5.572, 8.181], [10.075, 5.767, 1.565], [10.112, 3.84, 10.274], [3.662, 8.173, 9.781], [5.894, 9.415, 10.338], [8.671, 3.256, 8.214], [5.066, 0.611, 5.697], [8.683, 4.029, 3.655], [7.867, 5.111, 9.852], [6.521, 2.961, 2.689], [4.479, 5.745, 3.793], [7.674, 6.677, 0.9], [4.18, 1.934, 3.539], [1.325, 10.841, 9.72], [10.336, 6.907, 5.887], [5.481, 8.063, 2.928], [2.41, 2.006, 10.372], [5.902, 6.772, 10.012], [8.786, 2.591, 1.37], [10.139, 9.838, 10.175], [3.115, 9.45, 4.982], [10.173, 8.189, 8.138], [10.429, 1.312, 10.836], [1.533, 5.5, 0.593], [7.869, 10.29, 1.027], [7.097, 1.414, 9.5], [5.516, 8.264, 7.922], [3.896, 4.333, 10.35], [8.269, 1.494, 3.956], [4.196, 6.364, 1.251], [1.306, 1.569, 7.911], [6.049, 4.7, 0.592], [2.421, 3.831, 7.601], [3.691, 0.543, 8.6], [2.872, 7.766, 3.04], [7.098, 4.583, 6.15], [4.047, 3.732, 1.86], [0.814, 5.183, 3.238], [6.328, 8.544, 5.502], [4.642, 5.253, 7.294], [0.243, 3.368, 1.34], [2.71, 2.084, 5.661], [1.074, 8.018, 9.897], [5.969, 3.092, 8.015], [9.823, 10.603, 2.949], [2.431, 5.868, 5.892], [2.271, 8.608, 7.55], [0.994, 1.075, 3.143]], "Si": [[8.176, 2.679, 2.903], [0.511, 5.009, 1.673], [2.353, 7.795, 8.914], [10.609, 8.335, 9.671], [5.715, 4.137, 6.779], [5.05, 2.468, 2.251], [7.388, 2.208, 8.149], [0.108, 10.957, 10.758], [6.918, 8.425, 7.056], [6.864, 5.829, 10.864], [4.263, 1.871, 5.192], [9.246, 7.022, 0.981], [0.339, 10.778, 2.777], [2.244, 0.973, 9.126], [4.397, 4.856, 0.668], [8.666, 9.719, 2.267], [3.01, 5.343, 7.272], [5.258, 8.182, 9.561], [6.766, 8.121, 3.972], [1.589, 2.656, 6.738], [2.736, 9.375, 3.433], [9.565, 6.932, 7.279], [4.231, 6.943, 2.778], [9.135, 4.486, 9.127], [10.112, 2.754, 0.457]]}}, "run_times": ["melt and quench on the learned potential PET-MAD-S 1.6 (with VASP's single points, to correct its pressure), 6 runs (99 to 101 atoms): 5,994 to 7,785 s each on 4 vCPUs (AMD EPYC).", "r²SCAN+rVV10 relaxation in VASP, 6 runs (99 to 101 atoms): 273 to 1,061 s each on 16 vCPUs (AMD EPYC, Intel Xeon).", "r²SCAN response to a field in VASP, 4 runs (99 to 101 atoms): 847 to 1,763 s each on 16 vCPUs (AMD EPYC, Intel Xeon).", "r²SCAN+rVV10 force constants in VASP, 4 runs (99 to 101 atoms): 529 to 821 s each on 16 vCPUs (AMD EPYC, Intel Xeon).", "r²SCAN+rVV10 elastic constants in VASP, 6 runs (99 to 101 atoms): 810 to 1,422 s each on 16 vCPUs (AMD EPYC).", "HSE06 levels in VASP, 4 runs (99 to 101 atoms): 155 to 305 s each on 16 vCPUs (AMD EPYC).", "r²SCAN optical spectrum in VASP, 4 runs (99 to 101 atoms): 782 to 958 s each on 16 vCPUs (AMD EPYC).", "r²SCAN response to a field in VASP (again, by damped steps, as the Born charges had missed their sum rule) (99 atoms): 3,427 s on 16 vCPUs (AMD EPYC)."]}